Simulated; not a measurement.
{"formula": "UTcNi2", "space_group": "P4/mmm", "property": "plasma frequency and Fermi velocity", "method": {"name": "r²SCAN", "program": "The DFT code and BoltzTraP2 26.3.1", "known_error": "In our tests on 28 metals, its plasma frequencies missed the measured ones by 13% in the median and were mostly too high, most of all in the magnets Fe and FeSn, at 1.7 and 2.6 times the measured."}, "notes": ["BoltzTraP2 interpolated the bands from 2028 irreducible k-points. The sums over the Fermi surface are at 300 K, without spin–orbit coupling. The plasma frequency is Drude's, unscreened. All electrons are taken to have one mean free path λ, which isn't calculated. Correlations that make electrons heavier are left out.", "In reality an actinide's 5f bands are much changed by spin–orbit coupling and by correlation, which are left out, so these figures are only a rough guide wherever those bands reach the Fermi level.", "The remaining notes are on the crystal's structure and ground state.", "DFT can miss strong correlation in the 5f bands of uranium, so the real states at the Fermi level may be quite different."], "values": {"plasma_frequency_eV": 4.47, "rms_fermi_velocity_1e5_m_per_s": 3.56, "resistivity_times_mean_free_path_1e-16_ohm_m2": 10.3, "lowest_plasma_frequency_eV": 4.38, "highest_plasma_frequency_eV": 4.63, "resistivity_times_mean_free_path_along_best_axis_1e-16_ohm_m2": 9.06, "resistivity_times_mean_free_path_along_worst_axis_1e-16_ohm_m2": 11.0}, "structure": {"cell": {"a": 3.778, "c": 3.988}, "sites": [["U", "1a", 0, 0, 0], ["Tc", "1c", 0.5, 0.5, 0], ["Ni", "2e", 0, 0.5, 0.5]], "relaxed_in": "r²SCAN", "starting_structure": "a calculated one from the Alexandria database"}, "ground_state": {"method": "r²SCAN", "program": "dft", "energy_above_hull_meV_per_atom": 0, "magnetic_order": "none"}, "notes_on_the_results": {"notes": ["The plasma frequency is 4.38 eV in the ab plane and 4.63 along c, with a root mean square of 4.47. On their own k-mesh, these sums have 0.85 states per eV and atom at the Fermi level.", "The resistivity times λ is 11.0 × 10⁻¹⁶ Ω m² in the ab plane and 9.06 along c, with a harmonic mean of 10.3."]}, "run_times": {"this_property": ["r²SCAN single point with band energies, 6 runs (4 atoms, 768 k-points): from 7 s (bands at 128 k-points) to 18 s (bands at 320 k-points) on 4 vCPUs (Intel Xeon), summing to 76 s.", "r²SCAN single point with band energies, 2 runs (4 atoms, 768 k-points, bands at 1,014 k-points): 14 s each on 16 vCPUs (Intel Xeon).", "BoltzTraP2, band interpolation and Boltzmann transport, 4 runs (4 atoms, 7 bands): from 5 s (128 irreducible k-points) to 36 s (2,028 irreducible k-points) on 4 vCPUs (AMD EPYC), summing to 61 s.", "Together these used 17 vCPU-minutes."]}}